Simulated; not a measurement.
{"material": "amorphous SiO₂/largely crystalline HfO₂ with an oxide layer of 50% Li and 50% Sr", "family": "dipole layers between amorphous silica and largely crystalline hafnia", "design": {"dopant": "Sr", "codopant": "Li", "share": 50}, "added_cations_1e14_per_cm2": {"Li": 3.63, "Sr": 3.63}, "method": "Learned potentials made this structure. NEP89 quenched the two films, and PET-MAD relaxed them, and then, with every mass set to 25 u, melted the middle of the stack at 5000 K, held it at 3200 K for 4.5 ps, cooled it to 1400 K in 9 ps and then to 100 K, and relaxed it. r²SCAN at 500 eV (PAW, Γ point, dipole correction) then relaxed it for up to 12 steps, towards 0.12 eV/Å. Atoms tagged 0 stayed where the potentials put them, and those tagged 2 moved as one body. The undoped stacks' and crystalline oxides' values were calculated beforehand in the DFT code, with the same PAW files. A threshold shift is the vacuum step of a blank, which is the same stack with a layer of HfO₂, less this stack's.", "check_against_measurements": "This method missed its check: for six elements, differences between mean shifts were 0.32 V off, where 0.25 was allowed and predicting no change gives 0.44. That supports a large change's direction, and not its size. The other quantities are unchecked. No measured shift was compared for Li. Measured with Sr alone, in other stacks: the most negative of five caps of unknown dose (Kirsch et al., Applied Physics Letters, 2008), whose shifts were 0.25 to 0.6 V in size (Sivasubramani et al., VLSI Symposium 2007).", "limits": "There is no silicon channel, gate metal or fixed charge, and the layer was put at the interface by hand. The potentials have no explicit long-range electrostatics. PET-MAD's energies favour large dipoles more than r²SCAN's do, so it probably exaggerates differences between layers. The slab's free faces can set its gap. The melt's height is fixed by an assumed volume for each oxide, which the added thickness mostly repeats.", "note": "This is one small glass. Its step scatters from glass to glass by 0.6 to 1.2 V, depending on the layer, so only the mean of many is a prediction. A state's shares are as the DFT code divides it among the atoms, and another division would give other shares.", "zero_of_the_shifts": "The blank only adds HfO₂ to HfO₂, which should shift nothing, yet its vacuum step lies 0.26 ± 0.05 V from that of the stack with no layer, for an unknown cause. So the zero of these shifts is unsure by about that much, and those from the blank were mostly more negative than the measured ones.", "threshold_shift_of_all_cells_V": {"mean": -0.884, "standard_error": 0.082, "cells": 128, "mean_from_the_stack_with_no_layer": -0.619}, "r2SCAN": {"vacuum_step_hafnia_less_silica_eV": -1.161, "slab_gap_eV": 3.993, "highest_filled_state_shares": {"O": 0.93, "Si": 0.04, "Hf": 0.0, "Li": 0.02, "Sr": 0.0}, "lowest_empty_state_shares": {"O": 0.44, "Si": 0.01, "Hf": 0.46, "Li": 0.05, "Sr": 0.04}, "threshold_shift_V": -0.499, "largest_force_left_eV_per_angstrom": 0.091, "dopants": {"Li": {"effective_coordination_number": 3.02, "oxygen_bond_angstrom": 1.931, "share_of_its_oxygens_on_Si": 0.46, "share_of_its_oxygens_on_Hf": 0.62}, "Sr": {"effective_coordination_number": 5.45, "oxygen_bond_angstrom": 2.538, "share_of_its_oxygens_on_Si": 0.55, "share_of_its_oxygens_on_Hf": 0.65}}, "Si_O_Si_bridges": 44, "oxygens_on_one_Si": 8, "O_O_bonds": 0}, "structure_from_the_learned_potentials": {"cell_angstrom": [10.5, 10.5, 28.0], "elements": "O O O O O O Si O O O O Si O Si O O O O O O Si Si O O O Si O O Si Si O O Si O O O Si Si O O O Si O Si O Si O O O O O Si Si Si O O Si Si O Si O Si O Si O O O Si O O O Si O Hf Hf O O Hf O Hf Hf O O Hf O O Hf O O O O O Hf Hf Hf O O O O O O Hf O Hf O O O Hf O Hf O Hf Hf Hf O O Hf O O O O O O Hf O O O O O O O O Hf O O O Hf Hf O O Hf Hf O O O Li Li Sr Sr O O Sr O Li O Li O Sr", "tags": "01110010100100101010101110010100001011001011010001100111001001001101110112221122112222222111111122212222122211122111112121111222112112212122211111111111111111", "positions_angstrom": [[5.513, 0.102, 5.446], [9.569, 0.558, 9.633], [1.354, 4.495, 11.026], [6.227, 7.077, 10.281], [1.048, 9.253, 6.209], [4.401, 6.578, 8.334], [4.374, 3.8, 9.622], [0.268, 1.223, 5.405], [4.102, 2.975, 13.154], [9.171, 1.807, 7.391], [7.974, 6.078, 5.277], [5.289, 2.54, 12.195], [6.774, 4.021, 6.255], [9.333, 6.546, 8.018], [5.571, 0.907, 12.446], [2.059, 8.61, 8.523], [8.083, 0.228, 11.901], [5.366, 3.629, 8.336], [9.359, 6.534, 9.644], [2.837, 3.448, 8.896], [5.138, 7.66, 9.261], [8.251, 4.642, 6.055], [4.174, 5.033, 10.572], [7.987, 6.918, 12.044], [6.672, 3.259, 12.812], [6.03, 10.327, 8.46], [4.247, 4.987, 6.292], [6.367, 0.085, 10.006], [10.263, 1.562, 8.543], [2.486, 8.49, 10.071], [8.074, 7.434, 7.464], [4.642, 2.486, 6.038], [9.298, 1.867, 5.771], [9.106, 3.44, 5.333], [0.056, 0.445, 12.056], [2.879, 0.58, 5.945], [6.5, 10.388, 11.6], [1.456, 5.961, 11.755], [4.71, 0.629, 7.919], [7.489, 8.835, 5.35], [2.22, 0.541, 13.321], [4.408, 0.924, 6.329], [9.575, 8.742, 10.948], [1.672, 0.554, 11.805], [7.22, 0.104, 7.406], [7.092, 3.118, 14.39], [5.75, 8.758, 8.223], [9.016, 5.047, 7.444], [2.831, 7.26, 6.389], [1.966, 2.006, 11.105], [2.053, 9.834, 10.851], [1.318, 0.357, 6.325], [1.547, 7.996, 7.116], [1.665, 3.246, 10.019], [5.87, 3.606, 15.363], [2.21, 5.762, 13.165], [7.268, 7.373, 6.03], [4.265, 6.544, 6.712], [6.237, 8.917, 12.165], [5.257, 3.793, 6.724], [1.049, 0.831, 7.862], [6.399, 7.299, 11.893], [5.643, 7.14, 6.07], [7.098, 10.354, 5.794], [5.021, 2.619, 10.611], [4.082, 8.457, 10.199], [0.276, 7.023, 7.398], [9.432, 10.343, 11.061], [5.505, 6.53, 12.951], [0.264, 2.897, 9.289], [8.124, 0.929, 5.133], [9.303, 7.147, 11.145], [2.076, 4.649, 19.158], [0.436, 1.946, 22.437], [0.437, 7.201, 22.435], [5.69, 3.1, 22.858], [2.45, 2.241, 15.749], [5.902, 3.605, 17.494], [9.191, 8.351, 22.86], [9.188, 9.786, 21.331], [0.613, 0.667, 18.707], [9.268, 10.324, 19.229], [2.182, 8.349, 22.861], [7.436, 7.203, 22.44], [7.436, 0.697, 20.85], [3.936, 0.697, 20.848], [2.187, 4.535, 21.338], [5.687, 8.35, 22.867], [9.187, 5.909, 22.808], [5.689, 4.619, 19.243], [10.31, 1.6, 14.801], [3.628, 6.962, 16.651], [9.019, 8.67, 16.556], [2.33, 8.488, 17.182], [7.5, 0.583, 18.65], [0.026, 7.431, 17.17], [7.44, 3.423, 21.043], [3.937, 5.948, 20.853], [0.44, 5.94, 20.855], [8.326, 0.181, 16.821], [0.438, 3.414, 21.046], [3.936, 7.199, 22.439], [5.684, 0.659, 22.805], [2.186, 9.784, 21.33], [8.484, 3.808, 14.945], [0.437, 8.664, 21.037], [2.19, 5.907, 22.809], [5.688, 4.54, 21.334], [5.404, 7.138, 18.813], [3.931, 0.54, 18.693], [2.156, 7.171, 18.762], [5.686, 9.788, 21.336], [9.191, 4.538, 21.337], [7.276, 6.338, 18.772], [7.723, 8.185, 18.063], [9.149, 5.327, 19.119], [2.06, 3.332, 17.332], [5.774, 10.138, 19.195], [2.185, 3.096, 22.866], [7.637, 2.452, 17.914], [3.937, 3.422, 21.049], [0.764, 4.816, 16.819], [2.348, 1.86, 18.71], [3.823, 5.969, 18.573], [7.015, 5.289, 17.127], [9.186, 0.656, 22.804], [3.938, 8.671, 21.05], [0.436, 0.69, 20.852], [7.385, 1.561, 14.788], [5.092, 1.723, 17.591], [7.436, 5.949, 20.856], [2.029, 8.659, 15.165], [0.93, 10.358, 14.922], [9.187, 3.098, 22.863], [5.685, 5.908, 22.808], [0.758, 10.096, 16.964], [7.437, 1.953, 22.433], [0.484, 5.918, 18.552], [7.436, 8.671, 21.049], [2.186, 0.654, 22.802], [3.936, 1.949, 22.434], [9.008, 2.086, 16.185], [2.182, 9.855, 19.164], [9.766, 9.424, 14.695], [0.009, 2.241, 17.593], [5.69, 8.686, 18.008], [2.703, 7.032, 14.606], [4.534, 1.214, 15.098], [9.811, 5.909, 14.963], [10.397, 6.395, 12.115], [1.898, 7.157, 10.763], [1.835, 3.148, 13.616], [3.92, 4.303, 17.306], [8.679, 0.37, 13.861], [3.895, 9.772, 17.143], [4.212, 5.308, 12.344], [8.084, 7.422, 15.429], [5.868, 6.377, 15.331]]}, "structure_after_r2SCAN": {"cell_angstrom": [10.5, 10.5, 28.0], "elements": "O O O O O O Si O O O O Si O Si O O O O O O Si Si O O O Si O O Si Si O O Si O O O Si Si O O O Si O Si O Si O O O O O Si Si Si O O Si Si O Si O Si O Si O O O Si O O O Si O Hf Hf O O Hf O Hf Hf O O Hf O O Hf O O O O O Hf Hf Hf O O O O O O Hf O Hf O O O Hf O Hf O Hf Hf Hf O O Hf O O O O O O Hf O O O O O O O O Hf O O O Hf Hf O O Hf Hf O O O Li Li Sr Sr O O Sr O Li O Li O Sr", "tags": "01110010100100101010101110010100001011001011010001100111001001001101110112221122112222222111111122212222122211122111112121111222112112212122211111111111111111", "positions_angstrom": [[5.513, 0.102, 5.446], [9.599, 0.552, 9.624], [1.335, 4.579, 10.939], [6.292, 7.08, 10.223], [1.048, 9.253, 6.209], [4.401, 6.578, 8.334], [4.36, 3.774, 9.601], [0.268, 1.223, 5.405], [4.192, 3.091, 13.028], [9.171, 1.807, 7.391], [7.974, 6.078, 5.277], [5.352, 2.594, 12.066], [6.774, 4.021, 6.255], [9.333, 6.546, 8.018], [5.658, 0.972, 12.41], [2.059, 8.61, 8.523], [8.152, 0.258, 11.867], [5.366, 3.629, 8.336], [9.372, 6.539, 9.636], [2.837, 3.448, 8.896], [5.16, 7.651, 9.248], [8.251, 4.642, 6.055], [4.206, 4.997, 10.571], [8.02, 6.941, 12.022], [6.747, 3.377, 12.532], [6.03, 10.327, 8.46], [4.247, 4.987, 6.292], [6.407, 0.105, 9.987], [10.263, 1.562, 8.543], [2.538, 8.534, 10.047], [8.074, 7.434, 7.464], [4.642, 2.486, 6.038], [9.298, 1.867, 5.771], [9.106, 3.44, 5.333], [0.166, 0.45, 12.008], [2.879, 0.58, 5.945], [6.567, 10.427, 11.576], [1.494, 6.017, 11.7], [4.71, 0.629, 7.919], [7.489, 8.835, 5.35], [2.392, 0.668, 13.175], [4.408, 0.924, 6.329], [9.625, 8.753, 10.929], [1.768, 0.633, 11.702], [7.22, 0.104, 7.406], [7.204, 3.342, 14.111], [5.75, 8.758, 8.223], [9.016, 5.047, 7.444], [2.831, 7.26, 6.389], [1.961, 2.098, 11.038], [2.148, 9.925, 10.748], [1.318, 0.357, 6.325], [1.547, 7.996, 7.116], [1.632, 3.31, 9.962], [6.02, 3.908, 15.077], [2.256, 5.803, 13.093], [7.268, 7.373, 6.03], [4.265, 6.544, 6.712], [6.287, 8.947, 12.111], [5.257, 3.793, 6.724], [1.049, 0.831, 7.862], [6.438, 7.329, 11.829], [5.643, 7.14, 6.07], [7.098, 10.354, 5.794], [4.977, 2.535, 10.509], [4.126, 8.446, 10.205], [0.276, 7.023, 7.398], [9.503, 10.347, 11.056], [5.508, 6.567, 12.848], [0.237, 2.93, 9.247], [8.124, 0.929, 5.133], [9.333, 7.169, 11.123], [2.22, 4.917, 18.849], [0.589, 2.255, 22.113], [0.589, 7.51, 22.111], [5.842, 3.408, 22.534], [2.584, 2.438, 15.538], [6.065, 3.873, 17.179], [9.343, 8.659, 22.536], [9.34, 10.095, 21.007], [0.762, 0.945, 18.398], [9.414, 10.609, 18.906], [2.334, 8.657, 22.537], [7.589, 7.511, 22.116], [7.589, 1.006, 20.526], [4.088, 1.005, 20.524], [2.339, 4.844, 21.014], [5.84, 8.659, 22.543], [9.34, 6.217, 22.484], [5.845, 4.901, 18.92], [10.43, 1.785, 14.548], [3.735, 7.202, 16.358], [9.13, 8.932, 16.31], [2.463, 8.742, 16.903], [7.629, 0.857, 18.34], [0.127, 7.681, 16.905], [7.593, 3.732, 20.719], [4.089, 6.257, 20.529], [0.592, 6.248, 20.531], [8.465, 0.452, 16.522], [0.591, 3.722, 20.722], [4.089, 7.508, 22.115], [5.836, 0.968, 22.481], [2.338, 10.092, 21.006], [8.63, 4.019, 14.598], [0.589, 8.972, 20.713], [2.342, 6.215, 22.485], [5.841, 4.848, 21.01], [5.547, 7.389, 18.421], [4.076, 0.807, 18.381], [2.296, 7.436, 18.47], [5.839, 10.096, 21.012], [9.343, 4.846, 21.013], [7.428, 6.601, 18.459], [7.846, 8.473, 17.818], [9.3, 5.585, 18.826], [2.205, 3.599, 17.059], [5.907, 10.401, 18.885], [2.337, 3.404, 22.542], [7.791, 2.72, 17.62], [4.09, 3.73, 20.725], [0.902, 5.073, 16.517], [2.502, 2.128, 18.423], [3.96, 6.225, 18.262], [7.241, 5.518, 16.829], [9.338, 0.965, 22.48], [4.09, 8.979, 20.726], [0.589, 0.998, 20.528], [7.474, 1.803, 14.572], [5.275, 1.977, 17.31], [7.588, 6.258, 20.532], [2.098, 8.804, 14.899], [1.016, 10.509, 14.656], [9.34, 3.407, 22.539], [5.837, 6.217, 22.484], [0.89, 10.329, 16.683], [7.59, 2.262, 22.109], [0.621, 6.183, 18.243], [7.588, 8.979, 20.725], [2.338, 0.963, 22.478], [4.088, 2.258, 22.11], [9.14, 2.364, 15.913], [2.34, 10.127, 18.842], [9.85, 9.599, 14.436], [0.158, 2.51, 17.303], [5.833, 8.971, 17.693], [2.816, 7.132, 14.47], [4.641, 1.357, 14.906], [9.878, 6.161, 14.723], [10.437, 6.44, 12.088], [1.913, 7.23, 10.739], [1.867, 3.274, 13.452], [4.075, 4.56, 17.0], [8.77, 0.577, 13.73], [4.038, 10.04, 16.808], [4.29, 5.223, 12.364], [8.155, 7.706, 15.201], [5.971, 6.69, 15.168]]}, "run_times": ["melt and quench of 2 cells with the learned potential PET-MAD, 64 runs (158 atoms): 2,682 to 5,552 s each on 4 vCPUs (AMD EPYC, Intel Xeon).", "r²SCAN relaxation, 128 runs (158 atoms): 75 to 1,528 s each on 16 vCPUs (AMD EPYC, Intel Xeon).", "HSE06 single point, 4 runs (158 atoms): 374 to 922 s each on 16 vCPUs (AMD EPYC, Intel Xeon)."]}